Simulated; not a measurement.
{"formula": "Th3N4", "space_group": "R-3m", "property": "relaxed structure and ground state", "method": {"name": "r²SCAN+D4", "program": "dft", "in_general": "The crystal is relaxed with density functional theory in a plane-wave PAW code, using r²SCAN+D4, with spin. That is r²SCAN, a meta-GGA functional, with the D4 correction for dispersion forces. DFT starts from a learned potential's guess (PET-MAD or PET-OMat) where that lies near the starting structure, and from the starting structure too where the guess goes far. A few collinear magnetic orders are tried wherever a moment survives, and the relaxation keeps the starting symmetry unless such an order lowers it. All this is at 0 K, for perfectly ordered crystals, without zero-point energy, spin–orbit coupling or a Hubbard U. D4 adds an attraction between pairs of atoms, whose strength goes by their elements, their numbers of neighbours and their estimated charges, and a term for triples. For many elements the pairs' strength can change abruptly with the number of neighbours, which put steps of up to 40 meV per atom in the energies of their measured crystals as we scaled the cells. Such steps turned up with Be, Na, Mg, K, Ca, Cr, Mn, Fe, Co, Ni, Rb, Sr, Tc, Ru, Pd, In, Sn, Cs, Ba, Eu, Re, Os, Tl and Pb, though seldom with some of them. Smaller ones, of up to about 7 meV per atom, also turned up with some of the other elements, most often Mo and W."}, "notes": ["Thorium has no stable isotope, so this crystal is radioactive."], "structure": {"cell": {"a": 3.867, "c": 27.329}, "sites": [["Th", "3a", 0, 0, 0], ["Th", "6c", 0, 0, 0.222], ["N", "6c", 0, 0, 0.1324], ["N", "6c", 0, 0, 0.377]], "relaxed_in": "r²SCAN+D4", "starting_structure": "a measured one from the Crystallography Open Database", "before_relaxation": {"space_group": "R-3m", "cell": {"a": 3.875, "c": 27.39}, "sites": [["Th", "3a", 0, 0, 0], ["Th", "6c", 0, 0, 0.2221], ["N", "6c", 0, 0, 0.132], ["N", "6c", 0, 0, 0.3766]]}}, "values": {"volume_Å3_per_atom": 16.86, "density_g_per_cm3": 10.59, "formation_energy_eV_per_atom": -1.901, "band_gap_eV": 1.77, "least_direct_gap_eV": 2.2, "magnetic_order": "none"}, "measured": ["Measured at an unlisted temperature: a = 3.875 Å and c = 27.390 Å (Bowman and Arnold, Acta Crystallographica B 27, 243, 1971; COD 2107066). The relaxed volume is 0.6% smaller. In the measured cell, the relaxed fractional coordinates put every atom within 0.02 Å of its measured place."], "notes_on_the_results": {"notes": ["Relaxed Th₃N₄: space group R-3m, 7 atoms in the primitive cell, 16.86 Å³ per atom, 10.59 g/cm³", "Neighbours: Th1 has 6 N at 2.53 Å and 12 Th (6 at 3.77 and 6 at 3.87 Å) [ThN₆ octahedron, angles 80 to 100°]. Th2 has 7 N (3 at 2.31, 1 at 2.45 and 3 at 2.90 Å) and 12 Th (3 at 3.76, 3 at 3.77 and 6 at 3.87 Å). N1 has 4 Th (3 at 2.31 and 1 at 2.45 Å). N2 has 6 Th (3 at 2.53 and 3 at 2.90 Å).", "Formation energy: −1.901 eV per atom, from fcc Th (space group Fm-3m) and N₂ molecules.", "Magnetism: no moments survive from a start with parallel spins.", "Band gap (r²SCAN+D4): 1.77 eV, indirect, from a point near k = (0.31, 0.35, 0.81) to the zone-boundary point k = (0, 0.5, 1). The least direct gap is 2.20 eV, at a point near k = (0.29, 0.35, 1). Here k is in the reciprocal axes of the conventional cell."]}, "run_times": {"this_calculation": ["r²SCAN+D4 single point, 2 runs (7 atoms): 5 s (100 k-points, spin-polarised) and 10 s (432 k-points) on 4 vCPUs (AMD EPYC).", "r²SCAN+D4 relaxation (7 atoms, 100 k-points, 7 steps): 7 s on 4 vCPUs (AMD EPYC).", "r²SCAN+D4 single point with band energies, 3 runs (7 atoms, 100 k-points): from 4 s (bands at 19 k-points) to 12 s (bands at 61 k-points) on 4 vCPUs (AMD EPYC), summing to 25 s.", "Together these used 3.1 vCPU-minutes."]}}